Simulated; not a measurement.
{"formula": "AgInW2O8", "space_group": "P2/c", "property": "point defect", "of": {"defect": "Sr on Ag's site"}, "method": {"name": "HSE06 supercell at one k-point, with the atoms held where r²SCAN left them after a search in PBEsol, and corrected for its size", "program": "VASP 6.6.1, with our DFT code for the band gap and the permittivities, and pydefect 0.10.1 for the correction"}, "notes": ["Charges from +1 to −1 were calculated, in a supercell of 96 atoms whose images lie 11.6 Å apart. There, at one mean-value k-point, away from Γ, VASP relaxed ten defect structures with PBEsol, and then, with r²SCAN, the best at each charge that the defect held. A relaxation stops, often at its first step in the second functional, once it is predicted to gain under 4 meV more in the first or 8 meV in the second, and that gain is counted. One that runs out of steps may have up to 50 meV left. The size correction (after Kumagai and Oba) uses a static permittivity of 11.0 to 17.4 by axis.", "Only the nearest neighbours are listed, so longer bonds may be left out.", "In such a compound of W, HSE06's gap may be too wide as well as too narrow, and the levels' depths err with it.", "The remaining notes are on the crystal's structure and ground state.", "r²SCAN puts Cu's and Ag's filled d levels too high, so such a compound's gap is typically 0.8 to 1.5 eV too narrow, and can close."], "caution": "Some of these results are doubtful; see the notes after them.", "values": {"host_band_gap_eV": 3.52, "stable_charges": [1, 0], "further_charges_may_be_stable": true, "transition_levels": [{"charges": "+1/0", "above_valence_band_eV": 2.86, "below_conduction_band_eV": 0.66}]}, "structure": {"cell": {"a": 10.271, "b": 5.84, "c": 5.039, "beta": 90.84}, "sites": [["Ag", "2e", 0, 0.186, 0.25], ["In", "2f", 0.5, 0.1858, 0.25], ["W", "4g", 0.2597, 0.3223, 0.7549], ["O", "4g", 0.1476, 0.1319, 0.6197], ["O", "4g", 0.1714, 0.4051, 0.0622], ["O", "4g", 0.369, 0.3961, 0.4514], ["O", "4g", 0.3847, 0.1234, 0.8963]], "relaxed_in": "r²SCAN", "starting_structure": "a calculated one from the Materials Project"}, "ground_state": {"method": "r²SCAN", "program": "our DFT code", "energy_above_hull_meV_per_atom": 0, "magnetic_order": "none"}, "notes_on_the_results": {"notes": ["VASP then ran HSE06 on two of the defect's structures and on the perfect cell, with the atoms held. Those are the states that were stable in r²SCAN or might become so, and the hybrid hasn't tested any other charge. The valence-band top is the perfect cell's highest level, moved by r²SCAN's step from its k-point to the true top, and the gap of 3.5 eV is HSE06's by our DFT code. These values leave out spin–orbit coupling, which narrows the ground state's gap by 0.08 eV.", "As the Fermi level rises through the gap, the defect's charge goes from +1 to 0. (+1/0) lies 2.86 eV above the valence-band top and 0.66 eV below the conduction-band bottom. No negative state was found to be stable in the gap (but no starting structure put a second electron into the first one's distortion).", "Counting from the valence-band top, the study from r²SCAN's energies, in the same gap, has (+1/0) at 2.80 eV. That study's energy at a charge of 0 isn't plain r²SCAN's, whose self-interaction tends to spread a carrier. The trapped electron's energy is taken from its orbital, as calculated in the same structure without that carrier.", "At a charge of +1, it has 6 O at 2.41 to 2.52 Å, where Ag had 6 O at 2.38 to 2.49 Å. At a charge of 0, with one unpaired electron and 71% of the atoms' spin on one W, it has 6 O at 2.40 to 2.52 Å, where Ag had 6 O at 2.38 to 2.49 Å.", "With self-interaction taken out, the study in r²SCAN traps an electron 0.72 eV from the conduction-band bottom, at a charge of 0. Methods can differ by half an eV or more on such a carrier, even on one structure.", "At a charge of −1 the extra electrons spread widely from each of the search's usual starting structures that settled in PBEsol, whose conduction band lies too low. So four distorted starting structures were relaxed again at a k-point where that band lies 0.06 eV higher. None gave a settled structure with those electrons localised in the gap. A DX centre isn't ruled out.", "Another form of this crystal is 3 meV per atom lower, so this one may be unstable to a distortion that this supercell can't hold."], "on_the_method": {"known_error": "Twenty donors' levels were 0.13 eV from measured ones on average, but the eight deeper than 0.1 eV were 0.3 off and the worst 1.2."}}, "run_times": {"this_property": ["Our DFT code, r²SCAN single point (24 atoms, 36 k-points): 15 s on 4 vCPUs (AMD EPYC).", "Our DFT code, HSE06 single point with band energies (24 atoms, 36 k-points, bands at 6 k-points): 3.8 min on 16 vCPUs (AMD EPYC).", "Our DFT code, r²SCAN single point with band energies (24 atoms, 64 k-points, bands at 4 k-points): 21 s on 4 vCPUs (AMD EPYC).", "Our DFT code, r²SCAN DFPT Γ-point phonons, permittivity and Born charges with their ground state (24 atoms, 48 k-points, further k-points of its own for the field's response): 87 s on 16 vCPUs (AMD EPYC).", "pydefect, finite-size charge corrections, 18 runs: 2 to 4 s each on 4 vCPUs, summing to 49 s.", "Its runs, timed or not, include those on the perfect crystal, and the semilocal search for the defect's structures."]}}